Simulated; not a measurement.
{"material": "amorphous Si₀.₈Ti₀.₂O₂ on monolayer MoSe₂", "family": "amorphous insulators on monolayer channels", "design": {"channel": "MoSe2", "host": "Si", "guest": "Ti", "share": 0.2, "nitrogen": 0}, "what": "one cell of amorphous Si₀.₈Ti₀.₂O₂", "formula": "Ti8O80Si32", "method": "Quenched from the melt with the learned potential PET-MAD, which also gave the vibrations, and relaxed with its cell in r²SCAN (our DFT code). The gap with vibrations is from one snapshot, so its difference from the gap at rest is noisy. A gap is at Γ. It passes over one filled level for every 20 anions, and up to as many empty ones that are spread over fewer than ten atoms. The optical permittivity is from r²SCAN in VASP.", "check_against_measurements": {"summary": "This method failed its check, against 20 barriers for holes by photoemission on MoS₂ and WS₂ of one or more layers. A change of insulator was 1.31 eV off (root mean square), where 0.5 was allowed and predicting no change gives 1.28. The values were 1.0 eV off, and the worst, one each of TiO₂ and ZnO, 2.5 eV. Three changes of channel on silica were 0.95 eV off, against 0.57. Six conduction edges by internal photoemission were from 0.4 eV too low to 1.4 eV too high. These figures are from before hydrogen was tethered to the anions in the melt. The channel's gap, which the barrier for electrons subtracts, is unchecked, as are the density, the permittivity and the bonds.", "properties": {}}, "caveats": ["By our own rule, a cell is partly crystallised if its cations' strongest Bragg peak is over half a perfect crystal's. Glassy ones have 0.15 to 0.4 of it, and some lie between.", "The hybrid's gaps of these glasses can miss those of real films by about 2 eV either way. Silica's is 9.9 eV against a measured 8.9 (Afanas'ev and Stesmans, 2000)."], "quench_ps": 13.8, "partly_crystallised": false, "density_g_cm3": 2.37, "optical_permittivity_zz": 2.432, "gap_ev": {"r2scan": 4.71, "hse06": 6.052, "dielectric_dependent_pbe0": 8.572, "dielectric_dependent_pbe0_with_vibrations": 7.968}, "cations": {"Si": {"anions_around": 4.0, "median_bond_angstrom": 1.618}, "Ti": {"anions_around": 4.375, "median_bond_angstrom": 1.82}}, "largest_force_left_ev_angstrom": 0.025, "structure_from_learned_potential": {"lattice_angstrom": [[12.123, 0.0, 0.0], [0.0, 12.123, 0.0], [0.0, 0.0, 12.123]], "sites_fractional": [["O", 0.5775, 0.2181, 0.8374], ["Si", 0.3286, 0.9129, 0.226], ["O", 0.2939, 0.6464, 0.6889], ["O", 0.6706, 0.5239, 0.4511], ["Si", 0.787, 0.5965, 0.1947], ["O", 0.9691, 0.6647, 0.9455], ["Si", 0.5533, 0.345, 0.8661], ["O", 0.0187, 0.8182, 0.0873], ["O", 0.6565, 0.1026, 0.2795], ["Si", 0.7154, 0.895, 0.4975], ["O", 0.2364, 0.2914, 0.8728], ["O", 0.1619, 0.0098, 0.5972], ["O", 0.322, 0.5689, 0.0609], ["O", 0.1986, 0.147, 0.4401], ["O", 0.5262, 0.0078, 0.9918], ["O", 0.1129, 0.4426, 0.9714], ["O", 0.9342, 0.201, 0.1557], ["O", 0.4528, 0.6198, 0.8336], ["Si", 0.7945, 0.4838, 0.4203], ["Si", 0.8726, 0.6498, 0.8568], ["O", 0.7637, 0.9625, 0.8968], ["O", 0.7166, 0.1142, 0.7203], ["O", 0.0061, 0.0727, 0.3157], ["O", 0.2628, 0.7174, 0.8912], ["O", 0.544, 0.1736, 0.6211], ["Si", 0.7529, 0.4653, 0.986], ["Ti", 0.3843, 0.6837, 0.1345], ["O", 0.2117, 0.8751, 0.7505], ["Si", 0.6105, 0.2104, 0.2141], ["Si", 0.0591, 0.9258, 0.0214], ["O", 0.1878, 0.1982, 0.2152], ["Si", 0.2564, 0.8503, 0.8727], ["O", 0.3021, 0.622, 0.4706], ["Si", 0.7201, 0.8378, 0.9094], ["Si", 0.2493, 0.3151, 0.2053], ["O", 0.5257, 0.7328, 0.1104], ["O", 0.5675, 0.3044, 0.3], ["Si", 0.4401, 0.1701, 0.5396], ["O", 0.1596, 0.5084, 0.5826], ["Ti", 0.6216, 0.648, 0.5168], ["O", 0.9093, 0.0483, 0.7473], ["O", 0.9765, 0.9561, 0.9226], ["O", 0.8154, 0.3862, 0.6615], ["Ti", 0.4455, 0.9252, 0.4625], ["O", 0.5098, 0.6891, 0.4236], ["Ti", 0.1887, 0.5034, 0.0875], ["O", 0.6474, 0.3973, 0.9439], ["Si", 0.8223, 0.0775, 0.6501], ["O", 0.548, 0.4168, 0.7538], ["Si", 0.3324, 0.2761, 0.964], ["Si", 0.4444, 0.0838, 0.0652], ["O", 0.8185, 0.5144, 0.2943], ["O", 0.3387, 0.8895, 0.5619], ["O", 0.3342, 0.1424, 0.6158], ["O", 0.7059, 0.6969, 0.2295], ["Si", 0.1097, 0.3853, 0.6223], ["Si", 0.2234, 0.633, 0.5775], ["O", 0.8702, 0.5532, 0.5094], ["O", 0.9968, 0.3635, 0.5554], ["O", 0.5096, 0.1769, 0.1337], ["O", 0.0894, 0.4012, 0.7542], ["O", 0.8138, 0.3531, 0.4456], ["Si", 0.6452, 0.7806, 0.143], ["O", 0.1653, 0.2608, 0.6146], ["O", 0.7233, 0.7621, 0.5115], ["O", 0.4154, 0.88, 0.3229], ["O", 0.0484, 0.0237, 0.1121], ["O", 0.4388, 0.3482, 0.9317], ["O", 0.288, 0.333, 0.0771], ["O", 0.7083, 0.2512, 0.1327], ["Si", 0.7226, 0.9879, 0.26], ["Si", 0.999, 0.6882, 0.0737], ["Si", 0.5047, 0.9402, 0.8778], ["O", 0.8655, 0.1822, 0.5772], ["O", 0.1077, 0.6242, 0.112], ["O", 0.3034, 0.8089, 0.1463], ["O", 0.7234, 0.5278, 0.0994], ["O", 0.3602, 0.1477, 0.9823], ["O", 0.5926, 0.8392, 0.8679], ["O", 0.642, 0.9035, 0.1952], ["Si", 0.1725, 0.4092, 0.8573], ["Si", 0.5878, 0.1306, 0.738], ["O", 0.7926, 0.9683, 0.5795], ["Si", 0.2158, 0.8826, 0.6172], ["Ti", 0.8304, 0.5367, 0.6516], ["O", 0.5844, 0.9169, 0.5175], ["O", 0.5022, 0.5982, 0.6087], ["O", 0.6966, 0.6034, 0.6743], ["O", 0.3733, 0.6307, 0.2691], ["O", 0.4435, 0.0735, 0.4468], ["O", 0.7836, 0.5546, 0.8917], ["O", 0.5225, 0.0202, 0.773], ["O", 0.267, 0.5012, 0.8379], ["O", 0.8551, 0.3819, 0.0056], ["O", 0.1655, 0.7605, 0.5716], ["O", 0.8589, 0.1456, 0.9423], ["O", 0.1748, 0.425, 0.2178], ["Si", 0.2078, 0.1381, 0.573], ["Si", 0.4559, 0.3486, 0.3627], ["Si", 0.8771, 0.0307, 0.8764], ["Ti", 0.1551, 0.0903, 0.3124], ["O", 0.8353, 0.0098, 0.189], ["O", 0.438, 0.2876, 0.4792], ["O", 0.7231, 0.7891, 0.0335], ["O", 0.2186, 0.9583, 0.2862], ["O", 0.8996, 0.6481, 0.1502], ["O", 0.1792, 0.9078, 0.9658], ["O", 0.8008, 0.7606, 0.8367], ["Si", 0.953, 0.0739, 0.1937], ["Si", 0.8724, 0.3148, 0.5613], ["O", 0.9252, 0.609, 0.7412], ["O", 0.3759, 0.0115, 0.151], ["Si", 0.4091, 0.6039, 0.3939], ["Ti", 0.555, 0.5643, 0.7359], ["Si", 0.3197, 0.6208, 0.8165], ["Ti", 0.8354, 0.2426, 0.0546], ["O", 0.3807, 0.8958, 0.8823], ["O", 0.454, 0.478, 0.3901], ["O", 0.7547, 0.9332, 0.3759], ["O", 0.3538, 0.3162, 0.2849]]}, "structure_after_r2scan": {"lattice_angstrom": [[12.441, -0.293, 0.287], [-0.293, 11.56, -0.102], [0.287, -0.102, 12.495]], "sites_fractional": [["O", 0.56, 0.2156, 0.8211], ["Si", 0.3317, 0.9148, 0.2316], ["O", 0.3014, 0.6382, 0.6876], ["O", 0.6763, 0.5138, 0.4593], ["Si", 0.7766, 0.5915, 0.1928], ["O", 0.9592, 0.6461, 0.938], ["Si", 0.5574, 0.3444, 0.8685], ["O", 0.0058, 0.8194, 0.063], ["O", 0.6603, 0.1164, 0.2774], ["Si", 0.7133, 0.8986, 0.487], ["O", 0.2451, 0.2741, 0.8875], ["O", 0.1692, 0.9977, 0.5989], ["O", 0.3131, 0.577, 0.0644], ["O", 0.1876, 0.1443, 0.4439], ["O", 0.5302, 0.004, 0.9904], ["O", 0.1219, 0.4256, 0.9813], ["O", 0.9506, 0.2204, 0.1503], ["O", 0.4455, 0.634, 0.8286], ["Si", 0.7999, 0.4877, 0.418], ["Si", 0.8625, 0.6459, 0.8573], ["O", 0.7678, 0.9721, 0.9109], ["O", 0.6987, 0.0973, 0.7165], ["O", 0.0078, 0.0743, 0.3009], ["O", 0.2453, 0.7081, 0.8828], ["O", 0.5346, 0.1584, 0.6151], ["Si", 0.7464, 0.4599, 0.9888], ["Ti", 0.384, 0.6828, 0.1464], ["O", 0.2376, 0.8828, 0.7523], ["Si", 0.6234, 0.2224, 0.2063], ["Si", 0.0549, 0.9332, 0.0034], ["O", 0.2004, 0.1988, 0.2233], ["Si", 0.2585, 0.8483, 0.8734], ["O", 0.2989, 0.6088, 0.4774], ["Si", 0.7198, 0.8407, 0.9161], ["Si", 0.2624, 0.3232, 0.2093], ["O", 0.5243, 0.7324, 0.1186], ["O", 0.5754, 0.3228, 0.2852], ["Si", 0.4421, 0.1634, 0.5295], ["O", 0.1569, 0.4972, 0.6006], ["Ti", 0.6134, 0.6411, 0.5129], ["O", 0.893, 0.0525, 0.7439], ["O", 0.9829, 0.9669, 0.9052], ["O", 0.7913, 0.4023, 0.6456], ["Ti", 0.4512, 0.9029, 0.4578], ["O", 0.4979, 0.7058, 0.4378], ["Ti", 0.1811, 0.5064, 0.0927], ["O", 0.6536, 0.3694, 0.9493], ["Si", 0.8087, 0.0722, 0.6515], ["O", 0.5696, 0.4358, 0.7722], ["Si", 0.3405, 0.2743, 0.972], ["Si", 0.4569, 0.085, 0.0685], ["O", 0.8101, 0.5156, 0.2926], ["O", 0.3456, 0.877, 0.5611], ["O", 0.3299, 0.1557, 0.5995], ["O", 0.6978, 0.6943, 0.2281], ["Si", 0.1004, 0.3736, 0.6439], ["Si", 0.2261, 0.622, 0.5872], ["O", 0.8714, 0.5699, 0.5], ["O", 0.9861, 0.3641, 0.5884], ["O", 0.5313, 0.1842, 0.1239], ["O", 0.0941, 0.3807, 0.7745], ["O", 0.8324, 0.3558, 0.4428], ["Si", 0.6434, 0.7806, 0.1462], ["O", 0.1496, 0.2465, 0.6225], ["O", 0.7155, 0.7582, 0.4869], ["O", 0.4083, 0.8696, 0.3217], ["O", 0.045, 0.0325, 0.0958], ["O", 0.4434, 0.355, 0.9324], ["O", 0.3003, 0.3355, 0.0834], ["O", 0.7288, 0.2613, 0.1328], ["Si", 0.7274, 0.0004, 0.2592], ["Si", 0.9866, 0.6816, 0.0608], ["Si", 0.5043, 0.9293, 0.8824], ["O", 0.8466, 0.184, 0.58], ["O", 0.0896, 0.6219, 0.1041], ["O", 0.3045, 0.8083, 0.1492], ["O", 0.7116, 0.5148, 0.1045], ["O", 0.3721, 0.1437, 0.9936], ["O", 0.5987, 0.835, 0.8702], ["O", 0.6466, 0.9086, 0.2], ["Si", 0.1795, 0.3908, 0.8679], ["Si", 0.5732, 0.1186, 0.7289], ["O", 0.7905, 0.9586, 0.576], ["Si", 0.2276, 0.8758, 0.6237], ["Ti", 0.8163, 0.5585, 0.6372], ["O", 0.5871, 0.921, 0.5113], ["O", 0.5021, 0.5833, 0.6107], ["O", 0.6887, 0.6327, 0.6641], ["O", 0.3698, 0.6269, 0.2788], ["O", 0.4405, 0.0581, 0.4433], ["O", 0.763, 0.5576, 0.8972], ["O", 0.5086, 0.0034, 0.7736], ["O", 0.2731, 0.4875, 0.8374], ["O", 0.8605, 0.4001, 0.0008], ["O", 0.1683, 0.7493, 0.588], ["O", 0.8766, 0.1604, 0.9386], ["O", 0.1837, 0.4307, 0.2217], ["Si", 0.2056, 0.1334, 0.5705], ["Si", 0.4673, 0.3549, 0.3562], ["Si", 0.8809, 0.0385, 0.8733], ["Ti", 0.1526, 0.0897, 0.3156], ["O", 0.8379, 0.0247, 0.185], ["O", 0.4583, 0.2823, 0.4649], ["O", 0.7161, 0.7881, 0.035], ["O", 0.2204, 0.9582, 0.2863], ["O", 0.8857, 0.6471, 0.1396], ["O", 0.1764, 0.9131, 0.9563], ["O", 0.805, 0.7672, 0.8448], ["Si", 0.9595, 0.0858, 0.1842], ["Si", 0.8642, 0.3214, 0.5641], ["O", 0.9071, 0.6072, 0.739], ["O", 0.3926, 0.0169, 0.1634], ["Si", 0.4055, 0.6089, 0.3993], ["Ti", 0.554, 0.5827, 0.7373], ["Si", 0.3167, 0.6171, 0.8127], ["Ti", 0.8542, 0.2554, 0.0539], ["O", 0.3829, 0.8776, 0.9004], ["O", 0.4679, 0.4888, 0.3946], ["O", 0.7573, 0.9506, 0.3727], ["O", 0.3632, 0.33, 0.2851]]}, "run_times": ["r²SCAN and HSE06 on the channel in our DFT code, 2 runs (3 to 12 atoms): 10 to 58 s each on 16 vCPUs (AMD EPYC).", "melt, quench and vibrations of the glass with PET-MAD, 6 runs (120 atoms): 1,881 to 2,859 s each on 4 vCPUs (AMD EPYC).", "r²SCAN relaxation of the glass in our DFT code, 6 runs (120 atoms): 203 to 392 s each on 16 vCPUs (AMD EPYC).", "levels of the glass in our DFT code, once with HSE06 and twice with dielectric-dependent PBE0, 6 runs (120 atoms): 291 to 526 s each on 16 vCPUs (AMD EPYC, Intel Xeon).", "melt and quench of the film with PET-MAD, 16 runs (147 atoms): 1,664 to 4,268 s each on 4 vCPUs (AMD EPYC).", "relaxation of the sheet on the film with PET-MAD and D3, 16 runs (183 atoms): 338 to 1,310 s each on 4 vCPUs (AMD EPYC).", "r²SCAN+rVV10 relaxation of the stack in our DFT code, 16 runs (183 atoms): 90 to 190 s each on 16 vCPUs (AMD EPYC, Intel Xeon)."]}